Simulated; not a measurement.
{"formula": "In2GaF5", "space_group": "C2/c", "property": "point defect", "of": {"defect": "interstitial H"}, "method": {"name": "r²SCAN+rVV10 supercell at one k-point, searched from several starting structures in PBEsol, corrected for its size, and set against HSE06's band edges", "program": "VASP 6.6.1, with our DFT code for the band edges and the permittivity, and pydefect 0.10.1 for the correction", "known_error": "Hydrogen's levels were 0.07 eV from measured ones on average in eight semiconductors; formation energies were 0.5 eV off for Schottky and Frenkel pairs, nearly all in halides, and a like calculation of neutral oxygen vacancies was 0.8 eV off."}, "notes": ["Charges from +1 to −1 were calculated, in a supercell of 80 atoms whose images lie 10.8 Å apart. There, at one mean-value k-point, away from Γ, VASP relaxed twelve defect structures with PBEsol, and then, with r²SCAN+rVV10, the best at each charge that the defect held. A relaxation stops, often at its first step in the second functional, once it is predicted to gain under 4 meV more in the first or 8 meV in the second, and that gain is counted. One that runs out of steps may have up to 50 meV left. The size correction (after Kumagai and Oba) uses a static permittivity of 12 to 40 by axis.", "H₂ is taken as no richer than at 1000 K and 1 bar, and all else is at 0 K. Steam and hydrogen's other gaseous compounds are counted only as solids at 0 K, so in a crystal that hydrogen reduces easily the true formation energy is higher.", "The remaining notes are on the crystal's structure and ground state.", "The gap of a halide in r²SCAN+rVV10 is typically 25 to 35% too narrow, by our tests."], "caution": "Some of these results are doubtful; see the notes after them.", "structure": {"cell": {"a": 17.785, "b": 4.967, "c": 7.229, "beta": 123.61}, "sites": [["In", "8f", 0.1591, 0.5361, 0.5122], ["Ga", "4a", 0, 0, 0], ["F", "4e", 0, 0.8447, 0.25], ["F", "8f", 0.062, 0.3107, 0.1622], ["F", "8f", 0.111, 0.1574, 0.6039]], "relaxed_in": "r²SCAN+rVV10", "starting_structure": "a calculated one from the Alexandria database"}, "values": {"host_band_gap_eV": 2.91, "stable_charges": [1, -1], "transition_levels": [{"charges": "+1/-1", "above_valence_band_eV": 1.39, "below_conduction_band_eV": 1.52}], "formation_energy_with_fermi_level_at_valence_band_top_eV": {"+1": 0.15, "-1": 2.93}, "formation_energy_with_fermi_level_in_mid_gap_eV": 1.47, "growth_for_these_energies": {"favours_the_defect": "most", "chemical_potentials_from_elements_at_0_K_eV": {"H": -0.71}, "in_equilibrium_with": ["H₂ gas at 1000 K and 1 bar"]}}, "ground_state": {"method": "r²SCAN+rVV10", "program": "our DFT code", "energy_above_hull_meV_per_atom": 35, "magnetic_order": "none"}, "notes_on_the_results": {"notes": ["Aligned by the mean electrostatic potential, HSE06's valence-band top lies 0.22 eV below r²SCAN+rVV10's, and its conduction-band bottom 0.29 eV above r²SCAN+rVV10's, whose gap is 2.39 eV with the supercell's settings. Unless it is said below, a deep level stays put while those edges move, so its depth changes by that edge's shift.", "The level (+1/−1) takes more than one electron at once (negative U), and there the charge 0 lies 0.17 eV higher with its hole self-trapped (and its self-interaction taken out).", "At a charge of +1, it has 2 F at 1.14 Å. At a charge of −1, it has 1 Ga at 1.55 Å, and one F atom has moved 2.4 Å away from it.", "The following capture's numbers are only for information, and aren't settled, since one of its two states is never stable. At a charge of 0 the defect can capture an electron from the conduction-band bottom, which frees 1.69 eV. The atoms then move, by 7.9 amu^½ Å in mass-weighted distance, and give 1.22 eV to phonons, so the emission peaks at 0.48 eV. Of that relaxation, 0.34 eV is the correction for the cell's size, mostly for the ions' polarisation beyond it. The motion and its forces are only those within the cell. By the forces that set off that motion, the phonons' mean energy is 50 meV, and so the Huang–Rhys factor is 25. That makes the band 0.58 eV wide at half its height in the cold, and 0.67 eV at 300 K. The two states' parabolas cross 0.05 eV up, which is the classical barrier to capture without light. Any error in HSE06's gap passes into these energies. This capture is at the level (0/−1), 1.22 eV above the valence-band top and 1.69 eV below the conduction-band bottom. That isn't among the levels above, since the state at a charge of 0 misses being stable by 0.17 eV where it comes nearest. In that state the hole traps itself. 55% of its orbital is on one In, with 7% on one F nearby. The In's 2 bonds to F, of 2.31 to 2.47 Å, shorten by between 0.13 and 0.22 Å. The In moves 0.74 Å relative to those neighbours.", "With the Fermi level at the valence-band top, the formation energy is 1.71 eV at a charge of 0. By these runs that charge is never stable.", "Only its likeliest places were calculated, so a lower one may have been missed. At a charge of −1 it has pushed one F so far that it may have taken that atom's site, and left that atom as the interstitial. The two may then cost less apart. Only the nearest neighbours are listed, so longer bonds may be left out. HSE06 often makes so wide a gap too narrow, by a few tenths of an eV or, in the widest, by over 2 eV, so levels may lie further from one edge or both than is given, and one just inside the true gap may be missed. The edges' error also passes into the formation energies of charged states, and of those with a shallow or localised carrier.", "The remaining notes are on the crystal's structure and ground state.", "The crystal's relaxation moved far from the starting structure."]}, "run_times": {"this_property": ["Our DFT code, r²SCAN single point (16 atoms, 50 k-points): 10 s on 4 vCPUs (AMD EPYC).", "Our DFT code, r²SCAN single point (16 atoms, 160 k-points): 9 s on 16 vCPUs (AMD EPYC).", "Our DFT code, r²SCAN single point with band energies (16 atoms, 50 k-points, bands at 102 k-points): 12 s on 16 vCPUs (AMD EPYC).", "Our DFT code, r²SCAN single point with band energies, 2 runs (16 atoms, 50 k-points): 13 s (bands at 17 k-points) and 16 s (bands at 31 k-points) on 4 vCPUs (AMD EPYC).", "Our DFT code, HSE06 single point with band energies (16 atoms, 50 k-points, bands at 4 k-points): 2.8 min on 16 vCPUs (AMD EPYC).", "Our DFT code, r²SCAN single point with band energies (16 atoms, 72 k-points, bands at 4 k-points): 13 s on 4 vCPUs (AMD EPYC).", "Our DFT code, r²SCAN DFPT Γ-point phonons, permittivity and Born charges with their ground state (16 atoms, 72 k-points, further k-points of its own for the field's response): 65 s on 16 vCPUs (AMD EPYC).", "pydefect, finite-size charge corrections, 21 runs: 2 to 5 s each on 4 vCPUs (AMD EPYC), summing to 65 s.", "Its runs, timed or not, include those on the perfect crystal, and any on an element, but not those behind its hull of competing phases."]}}